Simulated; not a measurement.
{"formula": "SrCaMgSbAs", "space_group": "Cmc2_1", "property": "point defect", "of": {"defect": "interstitial H"}, "method": {"name": "HSE06 supercell at one k-point, with the atoms held where r²SCAN+rVV10 left them after a search in PBEsol, and corrected for its size", "program": "VASP 6.6.1, with our DFT code for the band gap and the permittivities, and pydefect 0.10.1 for the correction", "known_error": "Hydrogen's levels were 0.09 eV from measured ones on average in eight semiconductors."}, "notes": ["Charges from +1 to −1 were calculated, in a supercell of 50 atoms whose images lie 11.7 Å apart. There, at one mean-value k-point, away from Γ, VASP relaxed eleven defect structures with PBEsol, and then, with r²SCAN+rVV10, the best at each charge that the defect held. A relaxation stops, often at its first step in the second functional, once it is predicted to gain under 4 meV more in the first or 8 meV in the second, and that gain is counted. One that runs out of steps may have up to 50 meV left. The size correction (after Kumagai and Oba) uses a static permittivity of 13.5 to 15.1 by axis.", "Only its likeliest places were calculated, so a lower one may have been missed. Only the nearest neighbours are listed, so longer bonds may be left out.", "The remaining notes are on the crystal's structure and ground state.", "The gap in r²SCAN+rVV10 is typically 20 to 30% too narrow, by our tests.", "With spin–orbit coupling a gap in r²SCAN+rVV10 is usually too narrow, so it needn't be nearer the real one than the gap without."], "values": {"host_band_gap_eV": 1.56, "stable_charges": [1, -1], "transition_levels": [{"charges": "+1/-1", "above_valence_band_eV": 0.63, "below_conduction_band_eV": 0.93}]}, "structure": {"cell": {"a": 4.494, "b": 17.094, "c": 7.605}, "sites": [["Sr", "4a", 0, 0.2106, 0], ["Ca", "4a", 0, 0.0344, 0.3557], ["Mg", "4a", 0, 0.4036, 0.1879], ["Sb", "4a", 0, 0.4348, 0.5639], ["As", "4a", 0, 0.1676, 0.5975]], "relaxed_in": "r²SCAN+rVV10", "starting_structure": "a calculated one from the Open Quantum Materials Database"}, "ground_state": {"method": "r²SCAN+rVV10", "program": "our DFT code", "energy_above_hull_meV_per_atom": 0, "magnetic_order": "none"}, "notes_on_the_results": {"notes": ["VASP then ran HSE06 on three of the defect's structures and on the perfect cell, with the atoms held. Those are the states that were stable in r²SCAN or might become so, and the hybrid hasn't tested any other charge. The valence-band top is the perfect cell's highest level, moved by r²SCAN's step from its k-point to the true top, and the gap of 1.6 eV is HSE06's by our DFT code. These values leave out spin–orbit coupling, which narrows the ground state's gap by 0.14 eV.", "As the Fermi level rises through the gap, the defect's charge goes from +1 to −1. (+1/−1) lies 0.63 eV above the valence-band top and 0.93 eV below the conduction-band bottom. It takes more than one electron at once (negative U), and there the charge 0 lies 0.58 eV higher by a hydrogen-like estimate.", "Counting from the valence-band top, the study from r²SCAN+rVV10's energies, in the same gap, has (+1/−1) at 0.55 eV.", "At a charge of +1, it has 1 As at 1.57 Å. At a charge of −1, it has 1 Mg at 2.06 Å and 3 Sr at 2.43 to 2.50 Å."]}, "run_times": {"this_property": ["Our DFT code, r²SCAN single point, 2 runs (10 atoms): 16 s (45 k-points) and 40 s (160 k-points) on 4 vCPUs (Intel Xeon).", "Our DFT code, r²SCAN single point with band energies, 2 runs (10 atoms, 45 k-points): 20 s (bands at 8 k-points) and 54 s (bands at 62 k-points) on 4 vCPUs (Intel Xeon).", "Our DFT code, HSE06 single point with band energies (10 atoms, 48 k-points, bands at 1 k-point): 2.4 min on 16 vCPUs (Intel Xeon).", "Our DFT code, r²SCAN single point with band energies (10 atoms, 80 k-points, bands at 4 k-points): 21 s on 4 vCPUs (Intel Xeon).", "Our DFT code, r²SCAN DFPT Γ-point phonons, permittivity and Born charges with their ground state (10 atoms, 80 k-points, further k-points of its own for the field's response): 56 s on 16 vCPUs (AMD EPYC).", "pydefect, finite-size charge corrections, 13 runs: 2 s each on 4 vCPUs, summing to 26 s.", "Its runs, timed or not, include those on the perfect crystal, and the semilocal search for the defect's structures."]}}